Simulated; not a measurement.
{"step": "SiHI* → SiI* + H*", "face": "HfSi(210)", "about": "Part of a network of reactions for the thermal atomic layer deposition of HfSi on itself. The slab was cut from the crystal at rev-vdW-DF2's lattice (a = 6.878, b = 3.778, c = 5.234 Å), and is 6.0 Å thick, with its lowest 42% of atoms held and Si outermost. In rev-vdW-DF2 it had the lowest surface energy of 39 endings of 9 low-index faces that aren't polar, each in its smallest cell, at chemical potentials midway between those of the film's equilibria with its two neighbouring solids. In rev-vdW-DF2's tests of this slab with Cl, CO and an adatom, a finer k-mesh than the energies' moved an energy of adsorption by up to 0.004 eV (0.2%), a wider cell (where the site was the same) by 0.009 eV (0.5%), and more held layers by 0.07 eV (4.1%), where the percentages are of those energies' mean size.", "method": "Plane-wave PAW DFT in our DFT code. rev-vdW-DF2 made the structures and vibrations, from starts that learned potentials proposed, and r²SCAN+rVV10, optB88-vdW and RPBE are single points on those structures. optB88-vdW is close kin to rev-vdW-DF2, so their agreement shows little, and RPBE has no dispersion, so it binds large fragments too weakly. A star marks what is adsorbed. Each fragment is alone in its cell on a clean face, where a film that grows is crowded and rough. Energies are electronic, with no zero-point energy unless they say so. The slab is Hf24Si24, with its lowest 20 atoms held, in a cell of 1.07 nm² by 22.5 Å, with a dipole correction. Its k-mesh is 2×2 shifted for structures and 3×3 for energies, which are extrapolated from a Gaussian smearing of 0.2 eV. Each energy had a search for lower electronic states. rev-vdW-DF2's also tested for a magnet, and the other methods have spin only where it found one. Wavenumbers are with the slab held still, so by the reduced mass the stretch of a bond to one of its atoms is too low, by up to about half where that atom is much the lighter. Reactants and products are each at their lowest found, and apart, from runs that aren't among those timed here. Atoms count as bonded within 1.22 times the sum of their covalent radii plus 0.1 Å, and hollows of different stacking aren't told apart.", "search": "The learned potential PET-MAD began 18 scans and 40 guesses with the bonds half made, and refined the lowest, which it also tried at 24 other places. Another learned potential climbed from 32 copies of the lowest tops. DFT tried 4 of the lowest paths, and a lower one may exist. Moves between sites and conformers are taken to be faster than the step. One calculator jumped between all these structures, which is the likely cause of any warning on its trajectory's energy.", "known_errors": ["Against 15 barriers of small molecules on Ru, Rh, Ir and NiAl, derived from measurements (three are those of functionals that match molecular beams, one of them RPBE), the mean absolute error was 0.41 eV (46% of the mean size) in rev-vdW-DF2, 0.50 (55%) in r²SCAN+rVV10, 0.35 (39%) in optB88-vdW and 0.16 (18%) in RPBE. On average rev-vdW-DF2 put the 7 from the gas 0.56 eV (77%) too low, the 5 splittings on the surface 0.29 eV (31%) too low and the 3 recombinations 0.28 eV (22%) too high. In rev-vdW-DF2, 29 differences between them of over 0.2 eV (0.87 on average) were 58% off, and 86% had the right sign. So rev-vdW-DF2 missed our pass mark (0.2 eV and 25%, with differences under 50% off and 85% right in sign). RPBE met it. Trends between faces are barely tested. No measured case had a halogen, a precursor or a large ligand, or was on Mo or a silicide.", "A random 162 steps were searched again on PET-MAD alone, about three times as hard and from another seed. In rev-vdW-DF2 its top was over 0.1 eV lower (about 14% of a typical barrier) in 24, and that much higher in 11. Only 10 of the lower ones were converged saddles that lead to the products, and those were at most 0.5 eV lower.", "As a test of the program alone, VASP made r²SCAN+rVV10 single points on the same structures for 1099 steps of smaller fragments without spin. Its barriers differed from our DFT code's by a mean 0.004 eV (0.6% of their mean size), and by at most 0.03."], "outcome": "The top is a saddle that was converged on DFT's forces, with a negative curvature along its mode. DFT relaxations from its two sides gave the structures before and after it. Those could stop at 0.05 eV/Å, so either may be a shelf and no true minimum.", "top_above_the_reactants_eV": {"rev-vdW-DF2": 0.51, "r²SCAN+rVV10": 0.59, "optB88-vdW": 0.5, "RPBE": 0.48, "range": "0.11 eV, 21% of their mean size (0.09 eV without RPBE)"}, "reaction_energy_eV": {"rev-vdW-DF2": 0.26, "r²SCAN+rVV10": 0.3, "optB88-vdW": 0.24, "RPBE": 0.24, "range": "0.06 eV, 23% of their mean size (0.06 eV without RPBE)", "signs": "agree"}, "rates": {"about": "By transition-state theory, at kT/h over the highest in free energy of the top and the two sides, with no tunnelling, diffusion or count of equivalent paths. Where two fragments meet, a constant is per site, and is to be multiplied by both coverages. The adsorbate's atoms vibrate harmonically on a rigid slab, with imaginary modes and those under 50 cm⁻¹ raised to that, which understates the entropy of what is loosely bound.", "°C": [200, 300, 400], "forward": {"rev-vdW-DF2_zero_point_change_to_the_top_eV": -0.09, "rev-vdW-DF2_prefactor_over_the_top_at_300_°C_per_s": "1.1e+13", "log10_rate_constant_per_s": {"rev-vdW-DF2": [8.4, 9.3, 9.9], "r²SCAN+rVV10": [7.6, 8.6, 9.3], "optB88-vdW": [8.5, 9.4, 10.0], "RPBE": [8.7, 9.6, 10.1], "range": [1.1, 1.0, 0.8], "range_without_RPBE": [0.9, 0.8, 0.7]}}, "backward": {"rev-vdW-DF2_zero_point_change_to_the_top_eV": -0.05, "rev-vdW-DF2_prefactor_over_the_top_at_300_°C_per_s": "1.1e+13", "log10_rate_constant_per_s": {"rev-vdW-DF2": [10.9, 11.3, 11.6], "r²SCAN+rVV10": [10.5, 11.0, 11.4], "optB88-vdW": [10.8, 11.2, 11.5], "RPBE": [11.0, 11.4, 11.7], "range": [0.5, 0.4, 0.3], "range_without_RPBE": [0.4, 0.3, 0.2]}}}, "in_rev-vdW-DF2": {"apart": {"SiHI*": "Si to 2 Hf and 1 Si; H to 1 Hf; I to 1 Hf", "H*": "H to 2 Hf", "SiI*": "Si to 2 Hf and 1 Si; I to 1 Hf"}, "along_the_path": {"before": {"eV_against_the_top_on_the_structures_mesh": -0.32, "parting_Si1–H2_Å": 1.61, "bonded": "Si to 1 Hf and 1 Si; H to 1 Hf; I to 1 Hf"}, "top": {"eV_against_the_top_on_the_structures_mesh": 0.0, "parting_Si1–H2_Å": 2.12, "bonded": "Si to 2 Hf and 1 Si; H to 1 Hf; I to 1 Hf"}, "after": {"eV_against_the_top_on_the_structures_mesh": -0.27, "parting_Si1–H2_Å": 2.92, "bonded": "Si to 2 Hf and 1 Si; H to 2 Hf; I to 1 Hf"}}, "at_the_top": {"bonds_to_the_slab_Å": {"Si1–Si(s)": [2.44], "Si1–Hf(s)": [2.72, 3.33], "H2–Hf(s)": [1.96], "I3–Hf(s)": [2.86]}, "own_bonds_Å": {"Si1–I3": 2.74}, "bader_charge_e": -0.73, "bader_charges_e": {"Si1": 0.12, "H2": -0.4, "I3": -0.44}, "work_function_eV": {"clean": 4.4, "with_it": 4.55}, "d_band_centre_of_the_bonded_atoms_when_clean_eV": 1.42, "largest_move_of_a_slab_atom_Å": 0.16, "wavenumbers_cm-1": "774i 35 54 106 165 198 256 499 1356", "structure_Å": "Si1 0.00 0.00 1.64; H2 -1.66 1.04 0.84; I3 -1.65 -2.00 2.52; Hf(s) -0.66 0.88 -0.84; Hf(s) -1.27 -2.39 -0.29; Si(s) 1.24 -1.35 0.03"}}, "run_times": ["a search for a fragment's poses with the learned potential PET-MAD (51 atoms): 89 s on 16 vCPUs (AMD EPYC).", "a search for a step's saddles with the learned potential PET-MAD (51 atoms): 447 s on 16 vCPUs (Intel Xeon).", "rev-vdW-DF2 search for a saddle and its ends in our DFT code, with the learned potential PET-MAD choosing the steps, 2 runs (51 atoms): 343 to 626 s each on 16 vCPUs (Intel Xeon).", "rev-vdW-DF2 relaxation of a slab in our DFT code (48 atoms): 69 s on 16 vCPUs (Intel Xeon).", "rev-vdW-DF2 single point on a slab in our DFT code, with a search for lower electronic states, 3 runs (48 to 51 atoms): 25 to 263 s each on 16 vCPUs (AMD EPYC, Intel Xeon).", "r²SCAN+rVV10 single point on a slab in our DFT code, with a search for lower electronic states, 2 runs (48 to 51 atoms): 90 to 96 s each on 16 vCPUs (AMD EPYC).", "optB88-vdW single point on a slab in our DFT code, with a search for lower electronic states, 2 runs (48 to 51 atoms): 50 to 73 s each on 16 vCPUs (AMD EPYC, Intel Xeon).", "RPBE single point on a slab in our DFT code, with a search for lower electronic states, 2 runs (48 to 51 atoms): 24 to 37 s each on 16 vCPUs (AMD EPYC).", "searches for saddles and their ends with a learned potential, and not DFT (51 atoms): 16 s on one shared H100.", "rev-vdW-DF2 force constants of an adsorbate by finite differences in our DFT code (51 atoms): 306 s on 16 vCPUs (Intel Xeon)."]}